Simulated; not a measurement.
{"formula": "Sr2Sn", "space_group": "Fm-3m", "property": "band gap", "method": {"name": "HSE06, without phonons or spin–orbit coupling, but for the values that name the coupling", "program": "dft", "known_error": "In our tests on 27 semiconductors to which it gave under 1 eV, HSE06 missed the measured gap by 0.2 eV on average."}, "notes": ["The change that spin–orbit coupling makes to the gap is from HSE06 made self-consistent with it.", "In our tests on 16 gaps under 4 eV, HSE06 with the coupling was 0.2 eV narrower than measured on average, and it can be 1 eV narrower in an ionic crystal."], "values": {"band_gap_eV": 0.91, "gap_type": "direct", "valence_top_at": "X", "conduction_bottom_at": "X", "least_direct_gap_eV": 0.91, "band_gap_with_spin_orbit_eV": 0.83, "least_direct_gap_with_spin_orbit_eV": 0.83}, "structure": {"cell": {"a": 8.009}, "sites": [["Sr", "8c", 0.25, 0.25, 0.25], ["Sn", "4a", 0, 0, 0]], "relaxed_in": "r²SCAN", "starting_structure": "a calculated one from the Alexandria database"}, "ground_state": {"method": "r²SCAN", "program": "dft", "energy_above_hull_meV_per_atom": 16, "band_gap_eV": 0.71, "band_gap_with_spin_orbit_eV": 0.65, "magnetic_order": "none"}, "notes_on_the_results": {"notes": ["The remaining notes are on the crystal's structure and ground state.", "The crystal lies 16 meV per atom above another structure of this formula, a measured one (COD 1528200) in space group Pnma."]}, "run_times": {"this_property": ["HSE06 single point with band energies, 3 runs (3 atoms): from 5 s (3×3×3 k-mesh, bands at 1 k-point) to 8 s (5×5×5 k-mesh, bands at 3 k-points) on 16 vCPUs (AMD EPYC), summing to 20 s.", "HSE06+SOC single point with band energies (3 atoms, 3×3×3 k-mesh, bands at 1 k-point): 13 s on 16 vCPUs (AMD EPYC).", "Together these used 8.8 vCPU-minutes."]}}